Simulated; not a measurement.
{"formula": "Be2Ge2As3P", "space_group": "C2", "property": "surface energy and band edges", "of": {"face": "(1 0 0)", "termination": "half a plane of As, with BeGe at 1.37 Å beneath it as cut"}, "method": {"name": "r²SCAN on a slab, with HSE06 for the band edges that are marked so", "program": "dft", "known_error": "In our tests on ten faces, ionisation energies were on average 0.4 eV off in HSE06 and 0.8 in r²SCAN, and up to 1.1 and 1.7 too low (MgO), and seven faces' affinities 0.3 and 0.4 eV off on average, and up to 0.9 and 1.2; the surface energy is untested."}, "notes": ["The band edges are the crystal's own, and leave out the face's states in the gap.", "The cut leaves half of one plane on each side, and a face that ends in a whole plane can have very different values.", "The cut breaks 7.0 Be–As (2.25 Å) and 7.0 Ge–As (2.42 Å) bonds per nm², for the two new faces together.", "The slab is bare and stoichiometric. A learned potential (PET-OMat) chose its cut and starting positions, from which r²SCAN relaxed it, with its middle held. A reconstruction may have been missed."], "structure": {"cell": {"a": 11.984, "b": 5.35, "c": 5.342, "beta": 116.46}, "sites": [["Be", "4c", 0.1216, 0, 0.8631], ["Ge", "4c", 0.1235, 0.4864, 0.379], ["As", "2a", 0, 0.7696, 0], ["As", "4c", 0.2501, 0.2428, 0.2199], ["P", "2b", 0, 0.2189, 0.5]], "relaxed_in": "r²SCAN", "starting_structure": "a calculated one from the Open Quantum Materials Database", "slab": {"atoms": 64, "thickness_A": 21.5, "surface_cell": {"a": 5.35, "b": 10.68, "gamma": 90.0}}}, "values": {"surface_energy_J_per_m2": 1.06, "ionisation_energy_eV": 5.35, "electron_affinity_eV": 4.42, "ionisation_energy_hse06_eV": 5.56, "electron_affinity_hse06_eV": 4.23, "gap_at_face_eV": 0.45, "empty_surface_states_below_conduction_bottom_eV": 0.48, "tensile_surface_stress_averaged_over_directions_N_per_m": 1.0, "outer_atoms_move_out_from_slab_middle_A": {"As": 0.06}}, "ground_state": {"method": "r²SCAN", "program": "dft", "energy_above_hull_meV_per_atom": 3, "magnetic_order": "none"}, "notes_on_the_results": {"notes": ["Relaxing forms new As–As bonds of 2.52 Å.", "The remaining notes are on the crystal's structure and ground state.", "At its size, the gap in r²SCAN is typically 20 to 40% too narrow, by our tests, and can be under half the real one."]}, "run_times": {"this_property": ["The learned potential PET-OMat, first guess at the structure, which DFT may not use (8 atoms): 13 s on 4 vCPUs (AMD EPYC).", "The learned potential PET-OMat, screening and relaxations of candidate slabs, 3 runs (at most 128 atoms): from 64 s (1 face) to 4.4 min (15 faces) on 16 vCPUs, summing to 6.6 min.", "r²SCAN single point, 26 runs: from 16 s (16 atoms, 126 k-points) to 6.0 min (80 atoms, 54 k-points, cell with vacuum) on 16 vCPUs (AMD EPYC), summing to 31 min.", "r²SCAN single point, 5 runs: from 25 s (8 atoms, 225 k-points) to 33 s (24 atoms, 9 k-points, cell with vacuum) on 4 vCPUs (AMD EPYC), summing to 2.4 min.", "r²SCAN relaxation in a fixed cell, 8 runs (cell with vacuum): from 24 s (24 atoms, 16 k-points, 5 steps) to 3.9 min (80 atoms, 12 k-points, 6 steps) on 16 vCPUs (AMD EPYC), summing to 10 min.", "r²SCAN single point with band energies, 4 runs (cell with vacuum): from 78 s (40 atoms, 25 k-points, bands at 20 k-points) to 3.8 min (80 atoms, 15 k-points, bands at 17 k-points) on 16 vCPUs (AMD EPYC), summing to 8.8 min.", "r²SCAN single point with band energies, 2 runs (8 atoms, bands at 1 k-point): 12 s (5×5×5 k-mesh) and 13 s (135 k-points) on 4 vCPUs (AMD EPYC).", "HSE06 single point with band energies (8 atoms, 5×5×5 k-mesh, bands at 3 k-points): 44 s on 16 vCPUs (AMD EPYC).", "HSE06 single point, 4 runs (cell with vacuum): from 7.4 min (24 atoms, 9 k-points) to 1.8 h (48 atoms, 6 k-points) on 16 vCPUs (AMD EPYC), summing to 2.5 h.", "Together these used 56 vCPU-hours.", "These runs were for 6 cuts of its faces together."]}}